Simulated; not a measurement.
{"step": "ScBr3* + SiH3* → ScBr2* + SiH3Br*", "face": "ScSi(010)", "about": "Part of a network of reactions for the thermal atomic layer deposition of ScSi on itself. The slab was cut from the crystal at rev-vdW-DF2's lattice (a = 3.975, b = 9.870, c = 3.658 Å), and is 7.6 Å thick, with its lowest 50% of atoms held and Sc and Si outermost. In rev-vdW-DF2 it had the lowest surface energy of 26 endings of 9 low-index faces that aren't polar, each in its smallest cell, at chemical potentials midway between those of the film's equilibria with its two neighbouring solids. In rev-vdW-DF2's tests of this slab with Cl, CO and an adatom, a finer k-mesh than the energies' moved an energy of adsorption by up to 0.01 eV (0.6%), a wider cell (where the site was the same) by 0.007 eV (0.3%), and more held layers by 0.02 eV (1.1%), where the percentages are of those energies' mean size. Its low work function can bring the program's warning of density in the vacuum, but 7.5 Å more vacuum moved the energies of HN(CH₃)₂, CH₃ and Br by at most 0.001 eV (0.1% of their binding).", "method": "Plane-wave PAW DFT in our DFT code. rev-vdW-DF2 made the structures and vibrations, from starts that learned potentials proposed, and r²SCAN+rVV10, optB88-vdW and RPBE are single points on those structures. optB88-vdW is close kin to rev-vdW-DF2, so their agreement shows little, and RPBE has no dispersion, so it binds large fragments too weakly. A star marks what is adsorbed. Each fragment is alone in its cell on a clean face, where a film that grows is crowded and rough. Energies are electronic, with no zero-point energy unless they say so. The slab is Sc32Si32, with its lowest 32 atoms held, in a cell of 1.16 nm² by 25 Å, with a dipole correction. Its k-mesh is 2×2 shifted for structures and 3×3 for energies, which are extrapolated from a Gaussian smearing of 0.2 eV. Each energy had a search for lower electronic states. rev-vdW-DF2's also tested for a magnet, and the other methods have spin only where it found one. Wavenumbers are with the slab held still, so by the reduced mass the stretch of a bond to one of its atoms is too low, by up to about half where that atom is much the lighter. Reactants and products are each at their lowest found, and apart, from runs that aren't among those timed here. For a metal complex that any cycle doses, a whole silane, H2, O2, O3 and N2O, that is only among the forms in which it lands from the gas. Atoms count as bonded within 1.22 times the sum of their covalent radii plus 0.1 Å, and hollows of different stacking aren't told apart.", "search": "The learned potential PET-MAD began 36 scans and 80 guesses with the bonds half made, and refined the lowest. DFT tried 1 of the lowest paths, and a lower one may exist. Moves between sites and conformers are taken to be faster than the step. One calculator jumped between all these structures, which is the likely cause of any warning on its trajectory's energy.", "known_errors": ["Against 15 barriers of small molecules on Ru, Rh, Ir and NiAl, derived from measurements (three are those of functionals that match molecular beams, one of them RPBE), the mean absolute error was 0.41 eV (46% of the mean size) in rev-vdW-DF2, 0.50 (55%) in r²SCAN+rVV10, 0.35 (39%) in optB88-vdW and 0.16 (18%) in RPBE. On average rev-vdW-DF2 put the 7 from the gas 0.56 eV (77%) too low, the 5 splittings on the surface 0.29 eV (31%) too low and the 3 recombinations 0.28 eV (22%) too high. In rev-vdW-DF2, 29 differences between them of over 0.2 eV (0.87 on average) were 58% off, and 86% had the right sign. So rev-vdW-DF2 missed our pass mark (0.2 eV and 25%, with differences under 50% off and 85% right in sign). RPBE met it. Trends between faces are barely tested. No measured case had a halogen, a precursor or a large ligand, or was on Mo or a silicide.", "In all 26 whole reactions that were checked against tabulated enthalpies (of metal halides, carbonyls and RuO₄), all four methods put the way from the gaseous precursor to the film too far uphill, by a mean 1.6 to 1.9 eV a molecule (47% to 57% of the mean size). Their spread doesn't show this error, and how it's shared among the steps is unknown.", "A random 162 steps were searched again on PET-MAD alone, about three times as hard and from another seed. In rev-vdW-DF2 its top was over 0.1 eV lower (about 14% of a typical barrier) in 24, and that much higher in 11. Only 10 of the lower ones were converged saddles that lead to the products, and those were at most 0.5 eV lower.", "As a test of the program alone, VASP made r²SCAN+rVV10 single points on the same structures for 1099 steps of smaller fragments without spin. Its barriers differed from our DFT code's by a mean 0.004 eV (0.6% of their mean size), and by at most 0.03."], "outcome": "On the lowest proposed path DFT found no saddle, and its products relaxed straight back to the reactants. The path may rise further, so the barrier is a lower bound for it. The top is no stationary point: DFT relaxed it with its reacting coordinates held where PET-MAD's path was highest, and with springs on any other bond within the adsorbate that was about to part.", "top_above_the_reactants_eV": {"r²SCAN+rVV10": 2.05, "optB88-vdW": 2.04, "RPBE": 2.14}, "reaction_energy_eV": {"rev-vdW-DF2": 1.76, "r²SCAN+rVV10": 1.75, "optB88-vdW": 1.82, "RPBE": 1.76, "range": "0.07 eV, 4% of their mean size (0.07 eV without RPBE)", "signs": "agree"}, "rates": {"about": "By transition-state theory, at kT/h over the highest in free energy of the top and the two sides, with no tunnelling, diffusion or count of equivalent paths. Where two fragments meet, a constant is per site, and is to be multiplied by both coverages. The adsorbate's atoms vibrate harmonically on a rigid slab, with imaginary modes and those under 50 cm⁻¹ raised to that, which understates the entropy of what is loosely bound.", "°C": [200, 300, 400], "forward": {"rev-vdW-DF2_zero_point_change_to_the_top_eV": 0.0, "rev-vdW-DF2_prefactor_over_the_top_at_300_°C_per_s": "9.3e+11", "log10_rate_constant_per_s": {"rev-vdW-DF2": [-9.4, -5.7, -3.1], "r²SCAN+rVV10": [-9.9, -6.1, -3.4], "optB88-vdW": [-9.8, -6.1, -3.4], "RPBE": [-10.8, -6.9, -4.1], "range": [1.4, 1.2, 1.0], "range_without_RPBE": [0.5, 0.4, 0.3]}}, "backward": {"rev-vdW-DF2_zero_point_change_to_the_top_eV": 0.05, "rev-vdW-DF2_prefactor_over_the_top_at_300_°C_per_s": "1.3e+12", "log10_rate_constant_per_s": {"rev-vdW-DF2": [9.0, 9.5, 9.9], "r²SCAN+rVV10": [8.3, 9.0, 9.4], "optB88-vdW": [9.2, 9.7, 10.0], "RPBE": [7.5, 8.3, 8.9], "range": [1.7, 1.4, 1.1], "range_without_RPBE": [0.9, 0.7, 0.6]}}}, "in_rev-vdW-DF2": {"apart": {"ScBr3*": "Sc to 4 Sc and 1 Si; Br to 1 Sc (×2); Br to 2 Sc", "SiH3*": "Si to 2 Sc; H to 1 Sc", "ScBr2*": "Sc to 4 Sc and 1 Si; Br to 1 Sc (×2)", "SiH3Br*": "Si to 2 Sc and 1 Si; H to 1 Sc (×2); Br to 1 Sc"}, "along_the_path": {"before": {"eV_against_the_top_on_the_structures_mesh": -1.92, "parting_Sc1–Br4_Å": 2.58, "forming_Br4–Si5_Å": 4.12, "bonded": "Sc to 4 Sc and 1 Si; Br to 1 Sc (×2); Br to 2 Sc; Si to 2 Sc; H to 1 Sc"}, "top": {"eV_against_the_top_on_the_structures_mesh": 0.0, "parting_Sc1–Br4_Å": 4.62, "forming_Br4–Si5_Å": 2.42, "bonded": "Sc to 4 Sc and 1 Si; Br to 1 Sc (×2); Br to 2 Sc; Si to 2 Sc; H to 1 Sc"}}, "at_the_top": {"bonds_to_the_slab_Å": {"Sc1–Si(s)": [2.6], "Sc1–Sc(s)": [3.28, 3.34, 3.5, 3.57], "Br2–Sc(s)": [2.71], "Br3–Sc(s)": [2.71], "Br4–Sc(s)": [2.86, 2.96], "Si5–Sc(s)": [2.73, 2.94], "H6–Sc(s)": [1.98]}, "own_bonds_Å": {"Sc1–Br2": 2.58, "Sc1–Br3": 2.58, "Br4–Si5": 2.42, "Si5–H6": 1.69, "Si5–H7": 1.51, "Si5–H8": 1.52}, "bader_charge_e": -1.34, "bader_charges_e": {"Sc1": 1.24, "Br2": -0.7, "Br3": -0.7, "Br4": -0.73, "Si5": 1.52, "H6": -0.66, "H7": -0.65, "H8": -0.67}, "work_function_eV": {"clean": 2.93, "with_it": 4.0}, "d_band_centre_of_the_bonded_atoms_when_clean_eV": 1.38, "moment_of_the_cell_μB": 1.11, "largest_move_of_a_slab_atom_Å": 0.28, "wavenumbers_cm-1": "52i 34 40 42 47 66 77 101 107 110 189 225 239 248 301 334 518 723 818 914 1219 1291 1970 2068", "structure_Å": "Sc1 0.00 0.00 2.20; Br2 2.47 0.41 2.80; Br3 -0.34 -2.48 2.82; Br4 -4.38 1.44 2.40; Si5 -3.84 3.80 2.30; H6 -3.41 5.42 2.11; H7 -4.52 4.06 3.62; H8 -2.40 3.42 2.59; Si(s) -0.19 0.07 -0.40; Sc(s) -0.41 2.75 0.07; Sc(s) 2.52 0.09 0.11; Sc(s) -2.92 0.17 0.16; Sc(s) 0.00 -2.63 0.14; Sc(s) -5.63 2.79 0.21; Sc(s) -3.41 5.39 0.12"}}, "run_times": ["a search for a fragment's poses with the learned potential PET-MAD (68 atoms): 684 s on 16 vCPUs (Intel Xeon).", "a search for a step's saddles with the learned potential PET-MAD (72 atoms): 2,421 s on 16 vCPUs (Intel Xeon).", "rev-vdW-DF2 search for a saddle and its ends in our DFT code, with the learned potential PET-MAD choosing the steps (72 atoms): 1,401 s on 16 vCPUs (Intel Xeon).", "rev-vdW-DF2 relaxation of a slab in our DFT code (64 atoms): 66 s on 16 vCPUs (Intel Xeon).", "rev-vdW-DF2 single point on a slab in our DFT code, with a search for lower electronic states, 3 runs (64 to 72 atoms): 26 to 340 s each on 16 vCPUs (AMD EPYC, Intel Xeon).", "r²SCAN+rVV10 single point on a slab in our DFT code, with a search for lower electronic states, 2 runs (64 to 72 atoms): 99 to 288 s each on 16 vCPUs (AMD EPYC).", "optB88-vdW single point on a slab in our DFT code, with a search for lower electronic states, 2 runs (64 to 72 atoms): 34 to 490 s each on 16 vCPUs (AMD EPYC, Intel Xeon).", "RPBE single point on a slab in our DFT code, with a search for lower electronic states, 2 runs (64 to 72 atoms): 48 to 420 s each on 16 vCPUs (Intel Xeon).", "rev-vdW-DF2 force constants of an adsorbate by finite differences in our DFT code, 2 runs (72 atoms): 567 to 616 s each on 16 vCPUs (AMD EPYC)."]}